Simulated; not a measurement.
{"formula": "Ca6Pd2Al", "space_group": "Immm", "property": "plasma frequency and Fermi velocity", "method": {"name": "r²SCAN", "program": "The DFT code and BoltzTraP2 26.3.1", "known_error": "In our tests on 28 metals, its plasma frequencies missed the measured ones by 13% in the median and were mostly too high, most of all in the magnets Fe and FeSn, at 1.7 and 2.6 times the measured."}, "notes": ["BoltzTraP2 interpolated the bands from 1331 irreducible k-points. The sums over the Fermi surface are at 300 K, without spin–orbit coupling. The plasma frequency is Drude's, unscreened. All electrons are taken to have one mean free path λ, which isn't calculated. Correlations that make electrons heavier are left out.", "These are the figures of the magnetic order that is given, and can change much with that order."], "caution": "The crystal's structure or ground state is in some doubt; see the notes after the results.", "structure": {"cell": {"a": 9.699, "b": 9.711, "c": 11.111}, "sites": [["Ca", "8l", 0, 0.1809, 0.158], ["Ca", "8m", 0.3095, 0, 0.247], ["Ca", "8n", 0.3216, 0.2936, 0], ["Pd", "4e", 0.2228, 0, 0], ["Pd", "4i", 0, 0, 0.3689], ["Al", "2b", 0, 0.5, 0.5], ["Al", "2d", 0.5, 0, 0.5]], "relaxed_in": "r²SCAN", "starting_structure": "a calculated one from the Alexandria database"}, "values": {"plasma_frequency_eV": 2.34, "rms_fermi_velocity_1e5_m_per_s": 3.3, "resistivity_times_mean_free_path_1e-16_ohm_m2": 33.2, "lowest_plasma_frequency_eV": 1.68, "highest_plasma_frequency_eV": 2.92, "resistivity_times_mean_free_path_along_best_axis_1e-16_ohm_m2": 22.8, "resistivity_times_mean_free_path_along_worst_axis_1e-16_ohm_m2": 55.8, "spin_polarisation_of_current_percent": -15}, "ground_state": {"method": "r²SCAN", "program": "dft", "energy_above_hull_meV_per_atom": 31, "magnetic_order": "ferromagnetic"}, "notes_on_the_results": {"notes": ["The plasma frequency is 2.92 eV along a, 2.23 along b and 1.68 along c, with a root mean square of 2.34.", "The resistivity times λ is 22.8 × 10⁻¹⁶ Ω m² along a, 35.1 along b and 55.8 along c, with a harmonic mean of 33.2.", "The mean plasma frequency is 1.52 eV for the majority spin and 1.77 eV for the minority spin, which add in squares. In these sums the two spins have 0.22 and 0.34 states per eV and atom, with root-mean-square velocities of 3.40 and 3.22 × 10⁵ m/s. With one relaxation time, the current's spin polarisation is 15%, in favour of the minority spin.", "The remaining notes are on the crystal's structure and ground state.", "DFT often gives a metal weak moments that the real one lacks, so this one's may not be real."]}, "run_times": {"this_property": ["r²SCAN single point with band energies, 11 runs (18 atoms, 192 k-points, spin-polarised): from 90 s (bands at 74 k-points) to 4.1 min (bands at 320 k-points) on 16 vCPUs (Intel Xeon), summing to 31 min.", "BoltzTraP2, band interpolation and Boltzmann transport, 5 runs (18 atoms): from 2 s (17 bands, 38 irreducible k-points) to 11 s (19 bands, 1,331 irreducible k-points) on 4 vCPUs (AMD EPYC), summing to 23 s.", "Together these used 8.3 vCPU-hours."]}}